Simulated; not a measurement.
{"material": "amorphous SiO₂/largely crystalline HfO₂ with an oxide layer of 75% Li and 25% Y", "family": "dipole layers between amorphous silica and largely crystalline hafnia", "design": {"dopant": "Y", "codopant": "Li", "share": 75}, "added_cations_1e14_per_cm2": {"Li": 5.44, "Y": 1.81}, "method": "Learned potentials made this structure. NEP89 quenched the two films, and PET-MAD relaxed them, and then, with every mass set to 25 u, melted the middle of the stack at 5000 K, held it at 3200 K for 4.5 ps, cooled it to 1400 K in 9 ps and then to 100 K, and relaxed it. r²SCAN at 500 eV (PAW, Γ point, dipole correction) then relaxed it for up to 12 steps, towards 0.12 eV/Å. Atoms tagged 0 stayed where the potentials put them, and those tagged 2 moved as one body. The undoped stacks' and crystalline oxides' values were calculated beforehand in the DFT code, with the same PAW files. A threshold shift is the vacuum step of a blank, which is the same stack with a layer of HfO₂, less this stack's.", "check_against_measurements": "This method missed its check: for six elements, differences between mean shifts were 0.32 V off, where 0.25 was allowed and predicting no change gives 0.44. That supports a large change's direction, and not its size. The other quantities are unchecked. No measured shift was compared for Li. Measured with Y alone, in other stacks: −0.14 V for 0.1 nm of its oxide, and −0.22 V for 0.7 nm (Zheng et al., IEEE Transactions on Electron Devices, 2022).", "limits": "There is no silicon channel, gate metal or fixed charge, and the layer was put at the interface by hand. The potentials have no explicit long-range electrostatics. PET-MAD's energies favour large dipoles more than r²SCAN's do, so it probably exaggerates differences between layers. The slab's free faces can set its gap. The melt's height is fixed by an assumed volume for each oxide, which the added thickness mostly repeats.", "note": "This is one small glass. Its step scatters from glass to glass by 0.6 to 1.2 V, depending on the layer, so only the mean of many is a prediction. A state's shares are as the DFT code divides it among the atoms, and another division would give other shares.", "zero_of_the_shifts": "The blank only adds HfO₂ to HfO₂, which should shift nothing, yet its vacuum step lies 0.26 ± 0.05 V from that of the stack with no layer, for an unknown cause. So the zero of these shifts is unsure by about that much, and those from the blank were mostly more negative than the measured ones.", "threshold_shift_of_all_cells_V": {"mean": -0.751, "standard_error": 0.082, "cells": 127, "mean_from_the_stack_with_no_layer": -0.49}, "r2SCAN": {"vacuum_step_hafnia_less_silica_eV": 0.191, "slab_gap_eV": 3.842, "highest_filled_state_shares": {"O": 0.95, "Si": 0.0, "Hf": 0.05, "Li": 0.0, "Y": 0.0}, "lowest_empty_state_shares": {"O": 0.68, "Si": 0.18, "Hf": 0.04, "Li": 0.08, "Y": 0.03}, "threshold_shift_V": -1.761, "largest_force_left_eV_per_angstrom": 0.1, "dopants": {"Li": {"effective_coordination_number": 2.81, "oxygen_bond_angstrom": 1.931, "share_of_its_oxygens_on_Si": 0.13, "share_of_its_oxygens_on_Hf": 0.87}, "Y": {"effective_coordination_number": 4.76, "oxygen_bond_angstrom": 2.236, "share_of_its_oxygens_on_Si": 0.27, "share_of_its_oxygens_on_Hf": 0.73}}, "Si_O_Si_bridges": 45, "oxygens_on_one_Si": 6, "O_O_bonds": 0}, "structure_from_the_learned_potentials": {"cell_angstrom": [10.5, 10.5, 28.0], "elements": "O Si Si O O Si Si O O Si O O O O O O Si Si O O O O O Si O O O O O Si O O Si Si Si O O O O O Si O Si O O Si O Si O O O O O O Si Si Si O Si O Si O O O O O Si Si Si O O O O O O O Hf O O Hf Hf O Hf O Hf O O Hf O O O Hf O O Hf O Hf O O Hf O O O O Hf O O O Hf Hf O O O Hf O Hf O Hf O O O Hf O Hf O Hf O O O Hf O O Hf O O Hf O Hf O O O Hf O O O Li Y O Li Y Li Li O Li O O O Li", "tags": "01110110100100100000110011110000010110001101001101000110001101001101100012212112121121211212222111121122221221122221211121122112121112212211212211111111111111", "positions_angstrom": [[3.617, 1.126, 7.376], [8.566, 2.878, 13.631], [7.266, 2.044, 11.071], [6.152, 2.902, 10.204], [2.63, 7.328, 5.55], [6.997, 5.976, 11.733], [1.652, 1.184, 10.867], [6.095, 4.151, 5.787], [7.582, 7.163, 12.714], [1.507, 3.139, 6.172], [9.418, 0.23, 6.004], [1.838, 8.265, 9.922], [2.141, 4.634, 5.934], [0.182, 6.115, 5.996], [6.48, 1.026, 12.07], [10.441, 2.784, 5.84], [6.279, 2.517, 5.977], [1.749, 6.162, 6.326], [7.219, 9.412, 6.855], [8.988, 1.961, 7.926], [2.074, 10.248, 11.565], [8.253, 2.92, 12.017], [2.459, 2.173, 5.276], [8.832, 9.543, 6.956], [6.274, 4.833, 12.538], [4.186, 8.632, 10.938], [10.159, 7.589, 13.027], [2.14, 7.612, 12.396], [9.32, 8.074, 6.56], [2.61, 7.685, 8.645], [4.846, 8.746, 6.316], [6.202, 2.205, 7.576], [6.778, 5.261, 6.777], [8.782, 8.178, 12.308], [9.443, 6.507, 6.932], [0.267, 1.084, 9.996], [8.065, 1.319, 14.119], [1.699, 2.822, 7.767], [9.465, 6.393, 8.563], [7.808, 2.2, 5.525], [0.784, 6.607, 12.314], [5.831, 6.599, 10.801], [3.26, 8.761, 6.093], [0.323, 6.154, 10.836], [5.09, 1.649, 5.26], [9.194, 1.832, 6.302], [2.85, 1.58, 9.836], [2.588, 8.757, 11.262], [9.324, 9.931, 8.455], [9.035, 8.015, 10.702], [3.969, 6.852, 8.959], [2.619, 8.9, 7.571], [6.53, 4.688, 8.277], [8.453, 9.703, 12.649], [7.265, 0.17, 13.227], [3.077, 2.262, 8.403], [6.088, 8.315, 7.223], [6.265, 6.781, 6.732], [9.386, 6.514, 10.142], [1.692, 2.31, 12.015], [3.602, 1.123, 5.746], [10.116, 7.279, 16.346], [8.343, 5.433, 6.432], [1.749, 6.509, 7.933], [8.146, 1.098, 10.134], [1.035, 5.327, 13.218], [5.746, 3.326, 8.654], [9.384, 0.91, 9.132], [5.03, 7.634, 9.931], [5.972, 8.356, 8.855], [3.092, 10.142, 5.243], [4.138, 3.494, 8.504], [3.704, 1.252, 17.737], [0.217, 7.875, 20.734], [0.266, 9.626, 22.688], [7.842, 3.94, 14.544], [1.632, 9.624, 21.214], [3.69, 4.126, 17.446], [6.55, 7.98, 16.893], [6.88, 2.618, 21.232], [2.696, 9.863, 17.622], [5.469, 0.873, 20.744], [0.076, 1.159, 15.296], [3.428, 9.246, 15.771], [9.472, 4.369, 22.324], [5.113, 6.999, 14.615], [8.324, 9.622, 22.754], [10.321, 4.224, 18.745], [1.333, 6.037, 19.051], [7.992, 4.368, 20.945], [6.427, 4.785, 16.799], [6.88, 6.119, 21.232], [3.067, 9.623, 22.748], [8.326, 6.122, 22.754], [1.631, 2.624, 21.211], [9.195, 0.854, 16.662], [5.651, 7.87, 18.688], [2.351, 6.234, 15.428], [3.744, 4.184, 13.572], [6.884, 9.62, 21.227], [6.753, 9.637, 19.149], [6.193, 2.631, 18.901], [5.51, 2.618, 22.704], [5.465, 4.367, 20.746], [1.63, 6.125, 21.213], [2.746, 7.875, 20.93], [9.283, 5.898, 18.411], [7.995, 7.87, 20.94], [9.47, 7.871, 22.324], [5.489, 4.518, 18.455], [1.795, 7.991, 17.396], [5.466, 7.864, 20.745], [8.325, 2.618, 22.757], [9.472, 0.871, 22.323], [5.511, 6.116, 22.704], [1.883, 3.523, 13.567], [0.215, 4.373, 20.732], [5.548, 0.72, 18.495], [6.222, 9.798, 14.02], [1.377, 9.843, 19.139], [0.268, 2.624, 22.689], [2.335, 2.66, 17.27], [9.338, 2.539, 18.736], [4.213, 4.372, 22.326], [5.51, 9.62, 22.695], [2.522, 5.939, 17.36], [4.264, 6.465, 18.194], [2.749, 0.872, 20.928], [1.186, 0.82, 17.06], [4.214, 7.871, 22.326], [6.655, 6.113, 19.14], [9.397, 9.347, 18.445], [10.208, 0.687, 18.571], [2.745, 4.376, 20.93], [0.266, 6.122, 22.69], [5.36, 8.773, 15.466], [0.22, 0.878, 20.732], [4.215, 0.871, 22.324], [1.889, 2.421, 15.233], [1.462, 2.702, 19.062], [7.997, 0.87, 20.937], [10.405, 7.62, 18.35], [3.068, 2.623, 22.74], [3.068, 6.125, 22.745], [0.51, 10.035, 14.482], [7.506, 1.387, 16.098], [5.838, 4.947, 14.72], [6.195, 0.202, 16.716], [10.279, 5.452, 15.86], [1.215, 8.121, 15.181], [7.668, 6.155, 17.435], [7.795, 9.581, 17.402], [4.293, 9.407, 18.635], [3.451, 6.269, 13.941], [0.958, 4.339, 17.019], [10.165, 2.782, 13.963], [8.241, 5.541, 10.759], [4.797, 3.921, 11.987]]}, "structure_after_r2SCAN": {"cell_angstrom": [10.5, 10.5, 28.0], "elements": "O Si Si O O Si Si O O Si O O O O O O Si Si O O O O O Si O O O O O Si O O Si Si Si O O O O O Si O Si O O Si O Si O O O O O O Si Si Si O Si O Si O O O O O Si Si Si O O O O O O O Hf O O Hf Hf O Hf O Hf O O Hf O O O Hf O O Hf O Hf O O Hf O O O O Hf O O O Hf Hf O O O Hf O Hf O Hf O O O Hf O Hf O Hf O O O Hf O O Hf O O Hf O Hf O O O Hf O O O Li Y O Li Y Li Li O Li O O O Li", "tags": "01110110100100100000110011110000010110001101001101000110001101001101100012212112121121211212222111121122221221122221211121122112121112212211212211111111111111", "positions_angstrom": [[3.617, 1.126, 7.376], [8.349, 2.787, 13.672], [7.173, 1.939, 11.069], [6.119, 2.822, 10.168], [2.63, 7.328, 5.55], [6.904, 5.838, 11.73], [1.628, 1.188, 10.883], [6.095, 4.151, 5.787], [7.535, 6.925, 12.799], [1.507, 3.139, 6.172], [9.418, 0.23, 6.004], [1.809, 8.265, 9.898], [2.141, 4.634, 5.934], [0.182, 6.115, 5.996], [6.366, 0.874, 12.002], [10.441, 2.784, 5.84], [6.279, 2.517, 5.977], [1.749, 6.162, 6.326], [7.219, 9.412, 6.855], [8.988, 1.961, 7.926], [2.046, 10.242, 11.553], [8.08, 2.838, 12.058], [2.459, 2.173, 5.276], [8.832, 9.543, 6.956], [6.062, 4.735, 12.477], [4.143, 8.628, 10.924], [10.077, 7.503, 13.04], [2.055, 7.601, 12.353], [9.32, 8.074, 6.56], [2.61, 7.685, 8.645], [4.846, 8.746, 6.316], [6.202, 2.205, 7.576], [6.778, 5.261, 6.777], [8.646, 8.033, 12.374], [9.443, 6.507, 6.932], [0.246, 1.1, 10.001], [7.824, 1.226, 14.127], [1.699, 2.822, 7.767], [9.465, 6.393, 8.563], [7.808, 2.2, 5.525], [0.731, 6.574, 12.288], [5.847, 6.634, 10.803], [3.26, 8.761, 6.093], [0.241, 6.144, 10.815], [5.09, 1.649, 5.26], [9.194, 1.832, 6.302], [2.82, 1.606, 9.845], [2.542, 8.744, 11.253], [9.324, 9.931, 8.455], [8.865, 7.916, 10.754], [3.969, 6.852, 8.959], [2.619, 8.9, 7.571], [6.53, 4.688, 8.277], [8.215, 9.522, 12.75], [7.039, 0.048, 13.253], [3.077, 2.262, 8.403], [6.088, 8.315, 7.223], [6.265, 6.781, 6.732], [9.286, 6.449, 10.147], [1.649, 2.28, 12.064], [3.602, 1.123, 5.746], [9.712, 7.215, 16.412], [8.343, 5.433, 6.432], [1.749, 6.509, 7.933], [8.126, 1.057, 10.138], [1.046, 5.264, 13.118], [5.746, 3.326, 8.654], [9.368, 0.907, 9.142], [5.022, 7.642, 9.939], [5.972, 8.356, 8.855], [3.092, 10.142, 5.243], [4.138, 3.494, 8.504], [3.293, 1.126, 17.831], [-0.271, 7.739, 20.816], [-0.222, 9.49, 22.771], [7.611, 3.859, 14.567], [1.144, 9.488, 21.296], [3.24, 3.996, 17.65], [6.123, 7.866, 16.974], [6.392, 2.482, 21.314], [2.29, 9.736, 17.714], [4.981, 0.737, 20.826], [-0.233, 1.058, 15.35], [3.09, 9.105, 15.874], [8.984, 4.233, 22.406], [4.817, 6.944, 14.641], [7.836, 9.486, 22.836], [9.862, 4.095, 18.825], [0.885, 5.914, 19.135], [7.504, 4.232, 21.028], [5.985, 4.652, 16.843], [6.392, 5.983, 21.314], [2.579, 9.487, 22.83], [7.838, 5.986, 22.836], [1.143, 2.488, 21.293], [8.854, 0.782, 16.684], [5.201, 7.746, 18.773], [1.949, 6.083, 15.522], [3.589, 4.055, 13.745], [6.396, 9.484, 21.31], [6.308, 9.503, 19.225], [5.752, 2.506, 18.989], [5.022, 2.482, 22.786], [4.977, 4.231, 20.828], [1.142, 5.989, 21.296], [2.258, 7.739, 21.012], [8.868, 5.794, 18.442], [7.507, 7.734, 21.022], [8.982, 7.735, 22.406], [5.07, 4.391, 18.529], [1.389, 7.862, 17.483], [4.978, 7.728, 20.827], [7.837, 2.482, 22.839], [8.985, 0.735, 22.405], [5.023, 5.98, 22.787], [1.71, 3.435, 13.675], [-0.273, 4.237, 20.814], [5.122, 0.597, 18.585], [5.936, 9.761, 14.063], [0.932, 9.703, 19.202], [-0.22, 2.488, 22.772], [1.921, 2.534, 17.384], [8.87, 2.422, 18.797], [3.726, 4.236, 22.408], [5.022, 9.484, 22.777], [2.092, 5.801, 17.469], [3.834, 6.356, 18.245], [2.261, 0.736, 21.01], [0.81, 0.693, 17.122], [3.726, 7.735, 22.408], [6.207, 5.987, 19.213], [8.973, 9.256, 18.503], [9.803, 0.594, 18.632], [2.257, 4.24, 21.012], [-0.222, 5.986, 22.772], [5.028, 8.721, 15.526], [-0.268, 0.742, 20.814], [3.727, 0.735, 22.406], [1.613, 2.326, 15.322], [0.967, 2.522, 19.14], [7.509, 0.734, 21.019], [9.995, 7.533, 18.434], [2.58, 2.487, 22.823], [2.58, 5.989, 22.827], [0.193, 9.927, 14.552], [7.148, 1.231, 16.144], [5.623, 4.907, 14.731], [5.797, 0.087, 16.791], [9.816, 5.362, 16.07], [0.844, 7.999, 15.282], [7.218, 6.052, 17.534], [7.348, 9.433, 17.532], [3.852, 9.293, 18.762], [3.148, 6.155, 14.113], [0.529, 4.196, 17.11], [9.946, 2.695, 13.991], [8.156, 5.427, 10.73], [4.557, 3.782, 12.128]]}, "run_times": ["melt and quench of 2 cells with the learned potential PET-MAD, 64 runs (158 atoms): 1,985 to 5,179 s each on 4 vCPUs (AMD EPYC, Intel Xeon).", "r²SCAN relaxation, 127 runs (158 atoms): 90 to 595 s each on 16 vCPUs (AMD EPYC, Intel Xeon).", "HSE06 single point, 4 runs (158 atoms): 403 to 1,016 s each on 16 vCPUs (AMD EPYC, Intel Xeon)."]}